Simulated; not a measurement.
{"formula": "Au4Zn3", "space_group": "Im-3m", "property": "electric field gradients and quadrupole couplings", "method": {"name": "r²SCAN", "program": "dft", "known_error": "These runs use's own PAW data, which differ from the ground state's."}, "notes": ["The gradients are for atoms at rest. Vzz is the tensor's principal value of largest size. A coupling is the size of eQVzz/h, for the isotope's tabulated quadrupole moment Q (Stone, IAEA, INDC(NDS)-0833, 2021).", "Spin–orbit coupling is left out, which can move the gradients at and beside Au. In our tests it moved some heavy elements' by next to nothing, and Bi's in Bi₂Se₃ by over half."], "caution": "Some of these results are doubtful; see the notes after them.", "values": {"sites": {"Au": {"Vzz_1e21_V_per_m2": 7.47, "asymmetry": 0.0, "Vzz_axis": "along ⟨111⟩", "isotope": "197Au", "quadrupole_coupling_size_MHz": 98.8, "highest_NQR_line_MHz": 49.4}, "Zn": {"Vzz_1e21_V_per_m2": -0.21, "asymmetry": 0.0, "isotope": "67Zn", "quadrupole_coupling_size_MHz": 0.606, "highest_NQR_line_MHz": 0.182}}}, "structure": {"cell": {"a": 6.191}, "sites": [["Au", "8c", 0.25, 0.25, 0.25], ["Zn", "6b", 0, 0.5, 0.5]], "relaxed_in": "r²SCAN", "starting_structure": "a calculated one from the Open Quantum Materials Database"}, "ground_state": {"method": "r²SCAN", "program": "dft", "energy_above_hull_meV_per_atom": 36, "magnetic_order": "none"}, "notes_on_the_results": {"notes": ["Among the atoms of Au, Vzz lies along 4 different directions.", "By Löwdin's projections in the DFT code, Au's d orbitals hold 9.80 electrons, and dxy + dx²−y² − (dxz + dyz)/2 − dz² is −0.04, with z along the axis of Vzz. These counts move charge from anions to cations, so they compare only between sites with like neighbours, and to about 0.03 electron. A positive imbalance makes Vzz more positive, but uneven p orbitals, which aren't counted, often outweigh it.", "The gradient at Au is less sure than the known error says. Those of linear gold(I) were 11 to 38% too small, and those of square-planar gold(III) up to 1.9 mm/s off, most of all where the measured one is near zero.", "At Zn, a coarser mesh of k-points may change the gradient by up to a quarter, or by 0.04 × 10²¹ V/m² where it is small.", "The remaining notes are on the crystal's structure and ground state.", "Another structure of this formula, one from Alexandria in space group R-3, lies 21 meV per atom below the crystal."]}, "run_times": {"this_property": ["r²SCAN single point with electric field gradients (7 atoms, 15×15×15 k-mesh): 42 s on 4 vCPUs (Intel Xeon).", "r²SCAN single point with electric field gradients on a coarser k-mesh as a check (7 atoms, 12×12×12 k-mesh): 23 s on 4 vCPUs (Intel Xeon).", "r²SCAN single point (7 atoms, 9×9×9 k-mesh): 8 s on 4 vCPUs (AMD EPYC).", "Together these used 4.9 vCPU-minutes."]}}